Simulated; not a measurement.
{"material": "amorphous SiO₂/largely crystalline HfO₂ with an oxide layer of 75% Sn and 25% Sr", "family": "dipole layers between amorphous silica and largely crystalline hafnia", "design": {"dopant": "Sr", "codopant": "Sn", "share": 75}, "added_cations_1e14_per_cm2": {"Sn": 5.44, "Sr": 1.81}, "method": "Learned potentials made this structure. NEP89 quenched the two films, and PET-MAD relaxed them, and then, with every mass set to 25 u, melted the middle of the stack at 5000 K, held it at 3200 K for 4.5 ps, cooled it to 1400 K in 9 ps and then to 100 K, and relaxed it. r²SCAN at 500 eV (PAW, Γ point, dipole correction) then relaxed it for up to 12 steps, towards 0.12 eV/Å. Atoms tagged 0 stayed where the potentials put them, and those tagged 2 moved as one body. The undoped stacks' and crystalline oxides' values were calculated beforehand in the DFT code, with the same PAW files. A threshold shift is the vacuum step of a blank, which is the same stack with a layer of HfO₂, less this stack's.", "check_against_measurements": "This method missed its check: for six elements, differences between mean shifts were 0.32 V off, where 0.25 was allowed and predicting no change gives 0.44. That supports a large change's direction, and not its size. The other quantities are unchecked. No measured shift was compared for Sn. Measured with Sr alone, in other stacks: the most negative of five caps of unknown dose (Kirsch et al., Applied Physics Letters, 2008), whose shifts were 0.25 to 0.6 V in size (Sivasubramani et al., VLSI Symposium 2007).", "limits": "There is no silicon channel, gate metal or fixed charge, and the layer was put at the interface by hand. The potentials have no explicit long-range electrostatics. PET-MAD's energies favour large dipoles more than r²SCAN's do, so it probably exaggerates differences between layers. The slab's free faces can set its gap. The melt's height is fixed by an assumed volume for each oxide, which the added thickness mostly repeats.", "note": "This is one small glass. Its step scatters from glass to glass by 0.6 to 1.2 V, depending on the layer, so only the mean of many is a prediction. A state's shares are as the DFT code divides it among the atoms, and another division would give other shares.", "zero_of_the_shifts": "The blank only adds HfO₂ to HfO₂, which should shift nothing, yet its vacuum step lies 0.26 ± 0.05 V from that of the stack with no layer, for an unknown cause. So the zero of these shifts is unsure by about that much, and those from the blank were mostly more negative than the measured ones.", "threshold_shift_of_all_cells_V": {"mean": -0.288, "standard_error": 0.073, "cells": 123, "mean_from_the_stack_with_no_layer": -0.022}, "r2SCAN": {"vacuum_step_hafnia_less_silica_eV": -1.295, "slab_gap_eV": 3.308, "highest_filled_state_shares": {"O": 0.95, "Si": 0.0, "Hf": 0.01, "Sn": 0.03, "Sr": 0.01}, "lowest_empty_state_shares": {"O": 0.61, "Si": 0.02, "Hf": 0.04, "Sn": 0.32, "Sr": 0.01}, "threshold_shift_V": -0.345, "largest_force_left_eV_per_angstrom": 0.107, "dopants": {"Sn": {"effective_coordination_number": 4.63, "oxygen_bond_angstrom": 2.004, "share_of_its_oxygens_on_Si": 0.29, "share_of_its_oxygens_on_Hf": 0.54}, "Sr": {"effective_coordination_number": 5.15, "oxygen_bond_angstrom": 2.55, "share_of_its_oxygens_on_Si": 0.5, "share_of_its_oxygens_on_Hf": 0.2}}, "Si_O_Si_bridges": 44, "oxygens_on_one_Si": 8, "O_O_bonds": 0}, "HSE06_on_that_structure": {"vacuum_step_hafnia_less_silica_eV": -1.416, "slab_gap_eV": 4.432}, "structure_from_the_learned_potentials": {"cell_angstrom": [10.5, 10.5, 29.0], "elements": "O O Si O Si O Si O O O O Si O Si O O Si O O O O O O Si O O O O Si O O O Si Si Si O O Si O O Si O Si O O Si Si O O Si O Si Si O Si Si O O O O O O O O O O O Si O O Si Si O O Hf Hf O O O Hf Hf O O O O Hf Hf O Hf O Hf Hf O O O O O O O Hf Hf O O O O O O O O O Hf Hf O O O Hf Hf O O Hf O Hf O O O O Hf O Hf Hf O Hf Hf O O O O O Hf O Hf O O O O O O Sn Sn O O Sn O O Sr Sn Sn O O Sn O O O O Sr O", "tags": "0000110011101101010100000011000010000101101100111010111101000110010010101112212211121221222121112122111121111221121212222122211122211222121212211111111111111111111111", "positions_angstrom": [[2.664, 7.051, 7.314], [5.564, 3.476, 7.786], [6.219, 0.589, 6.815], [2.446, 10.055, 8.725], [3.377, 5.336, 12.651], [9.143, 9.448, 11.321], [6.163, 3.412, 6.285], [1.375, 8.033, 5.281], [6.765, 10.255, 10.062], [6.459, 6.62, 9.91], [9.809, 7.104, 12.233], [8.824, 4.387, 7.103], [4.622, 5.976, 11.805], [5.472, 2.48, 11.205], [7.292, 1.156, 7.928], [0.514, 5.578, 10.468], [5.41, 6.345, 5.792], [3.916, 7.165, 9.627], [6.736, 7.254, 5.482], [0.511, 0.033, 9.978], [0.376, 8.959, 7.533], [8.032, 5.595, 7.783], [9.531, 3.603, 8.343], [0.558, 3.048, 8.365], [3.46, 4.846, 8.364], [6.916, 9.828, 6.081], [5.995, 3.136, 12.548], [6.734, 2.42, 10.172], [0.179, 8.973, 5.934], [4.008, 6.889, 5.097], [3.392, 2.081, 8.386], [5.607, 4.732, 5.468], [0.976, 4.184, 11.078], [7.649, 8.38, 6.273], [3.836, 6.4, 8.241], [9.908, 4.815, 5.962], [5.872, 1.86, 5.818], [9.83, 0.352, 10.994], [5.21, 6.528, 7.39], [0.866, 8.036, 9.952], [10.286, 2.451, 13.275], [7.77, 8.082, 7.883], [5.102, 7.112, 10.731], [8.949, 6.905, 9.845], [9.162, 8.438, 5.635], [3.307, 0.58, 7.763], [7.725, 6.791, 8.842], [10.202, 1.089, 12.38], [10.332, 3.699, 12.154], [0.934, 4.253, 5.857], [2.41, 4.394, 11.768], [4.21, 3.451, 8.649], [7.436, 1.135, 9.52], [6.865, 9.956, 12.754], [1.02, 9.354, 9.002], [5.91, 10.052, 11.435], [0.987, 2.714, 5.235], [4.457, 3.36, 10.271], [1.383, 4.032, 7.386], [1.86, 5.415, 5.224], [4.829, 0.07, 7.511], [1.097, 3.087, 9.884], [8.925, 1.31, 10.066], [2.594, 0.757, 6.308], [7.766, 3.491, 6.304], [10.45, 3.748, 16.14], [0.278, 0.039, 5.428], [2.464, 6.873, 5.694], [5.162, 8.618, 11.3], [0.528, 1.597, 7.617], [10.322, 7.028, 10.685], [1.073, 1.298, 6.087], [1.198, 2.422, 14.025], [8.378, 8.391, 14.76], [9.033, 5.144, 19.661], [2.481, 8.745, 23.482], [1.01, 8.748, 22.088], [2.281, 0.219, 19.97], [8.981, 8.756, 21.881], [2.483, 1.744, 23.481], [6.097, 7.185, 18.505], [9.858, 10.416, 20.013], [4.921, 7.089, 20.272], [1.335, 10.497, 23.902], [6.839, 10.343, 16.417], [2.482, 5.242, 23.479], [10.399, 3.495, 22.366], [2.171, 1.644, 17.825], [7.736, 5.247, 23.466], [3.78, 6.994, 23.852], [5.145, 6.996, 22.376], [3.477, 1.858, 19.608], [3.779, 10.495, 23.857], [8.085, 4.631, 17.856], [7.835, 5.171, 14.723], [4.851, 1.866, 18.118], [8.982, 1.746, 21.884], [4.913, 3.439, 20.234], [1.014, 5.244, 22.083], [5.143, 10.496, 22.379], [3.811, 5.242, 19.816], [7.653, 6.782, 19.748], [7.267, 1.414, 18.865], [10.231, 6.987, 20.258], [3.727, 8.75, 21.896], [8.896, 2.686, 14.091], [5.283, 5.276, 18.36], [2.545, 6.834, 19.512], [7.655, 3.6, 20.033], [6.257, 8.747, 22.082], [5.146, 3.495, 22.376], [1.094, 3.465, 17.715], [10.165, 3.527, 20.344], [6.259, 1.744, 22.089], [6.86, 2.871, 16.454], [10.4, 6.996, 22.364], [3.381, 8.895, 19.74], [9.032, 6.999, 23.834], [6.589, 10.494, 23.901], [7.734, 8.747, 23.468], [8.985, 5.248, 21.881], [8.445, 9.154, 16.651], [1.335, 3.496, 23.902], [9.03, 10.499, 23.844], [3.731, 1.743, 21.895], [10.204, 2.032, 18.318], [8.877, 8.478, 19.815], [3.836, 4.36, 13.927], [7.737, 1.745, 23.472], [10.397, 10.499, 22.369], [3.779, 3.491, 23.852], [5.893, 0.093, 18.166], [8.921, 1.941, 19.839], [6.259, 5.247, 22.082], [6.59, 3.499, 23.897], [1.338, 6.993, 23.897], [2.532, 3.758, 19.302], [9.03, 3.497, 23.837], [0.963, 7.065, 18.233], [3.731, 5.242, 21.895], [6.388, 3.381, 18.435], [1.013, 1.747, 22.087], [6.591, 6.998, 23.895], [4.834, 0.018, 20.129], [4.745, 8.766, 18.207], [10.008, 10.305, 16.846], [6.932, 7.005, 12.948], [8.333, 8.437, 12.769], [2.958, 2.693, 14.814], [4.149, 1.263, 14.89], [4.904, 6.644, 15.632], [3.111, 5.893, 15.373], [2.606, 6.474, 13.513], [7.34, 9.156, 18.71], [6.43, 1.408, 14.429], [6.762, 6.801, 14.957], [8.534, 3.81, 15.975], [0.211, 5.181, 18.43], [9.65, 8.013, 17.997], [0.8, 0.228, 18.335], [2.652, 4.053, 16.275], [4.987, 0.91, 11.523], [1.77, 8.959, 18.373], [7.195, 7.36, 16.81], [7.862, 4.677, 12.332], [1.827, 6.74, 16.537]]}, "structure_after_r2SCAN": {"cell_angstrom": [10.5, 10.5, 29.0], "elements": "O O Si O Si O Si O O O O Si O Si O O Si O O O O O O Si O O O O Si O O O Si Si Si O O Si O O Si O Si O O Si Si O O Si O Si Si O Si Si O O O O O O O O O O O Si O O Si Si O O Hf Hf O O O Hf Hf O O O O Hf Hf O Hf O Hf Hf O O O O O O O Hf Hf O O O O O O O O O Hf Hf O O O Hf Hf O O Hf O Hf O O O O Hf O Hf Hf O Hf Hf O O O O O Hf O Hf O O O O O O Sn Sn O O Sn O O Sr Sn Sn O O Sn O O O O Sr O", "tags": "0000110011101101010100000011000010000101101100111010111101000110010010101112212211121221222121112122111121111221121212222122211122211222121212211111111111111111111111", "positions_angstrom": [[2.664, 7.051, 7.314], [5.564, 3.476, 7.786], [6.219, 0.589, 6.815], [2.446, 10.055, 8.725], [3.497, 5.369, 12.594], [9.201, 9.487, 11.243], [6.163, 3.412, 6.285], [1.375, 8.033, 5.281], [6.807, 10.296, 10.068], [6.506, 6.678, 9.899], [9.908, 7.141, 12.191], [8.824, 4.387, 7.103], [4.745, 6.015, 11.77], [5.562, 2.543, 11.192], [7.292, 1.156, 7.928], [0.531, 5.563, 10.413], [5.41, 6.345, 5.792], [3.948, 7.187, 9.618], [6.736, 7.254, 5.482], [0.534, 0.064, 9.935], [0.376, 8.959, 7.533], [8.032, 5.595, 7.783], [9.531, 3.603, 8.343], [0.558, 3.048, 8.365], [3.46, 4.846, 8.364], [6.916, 9.828, 6.081], [6.17, 3.23, 12.488], [6.772, 2.467, 10.11], [0.179, 8.973, 5.934], [4.008, 6.889, 5.097], [3.392, 2.081, 8.386], [5.607, 4.732, 5.468], [1.068, 4.208, 11.047], [7.649, 8.38, 6.273], [3.836, 6.4, 8.241], [9.908, 4.815, 5.962], [5.872, 1.86, 5.818], [9.887, 0.401, 10.971], [5.21, 6.528, 7.39], [0.92, 8.041, 9.927], [10.494, 2.45, 13.277], [7.77, 8.082, 7.883], [5.153, 7.174, 10.705], [8.995, 6.904, 9.826], [9.162, 8.438, 5.635], [3.307, 0.58, 7.763], [7.76, 6.799, 8.836], [10.292, 1.11, 12.362], [10.498, 3.717, 12.185], [0.934, 4.253, 5.857], [2.509, 4.485, 11.681], [4.21, 3.451, 8.649], [7.476, 1.166, 9.512], [6.968, 10.003, 12.744], [1.027, 9.362, 8.988], [5.978, 10.104, 11.457], [0.987, 2.714, 5.235], [4.489, 3.365, 10.269], [1.383, 4.032, 7.386], [1.86, 5.415, 5.224], [4.829, 0.07, 7.511], [1.131, 3.086, 9.873], [8.961, 1.367, 10.074], [2.594, 0.757, 6.308], [7.766, 3.491, 6.304], [10.804, 3.972, 16.04], [0.278, 0.039, 5.428], [2.464, 6.873, 5.694], [5.211, 8.675, 11.296], [0.528, 1.597, 7.617], [10.38, 7.028, 10.645], [1.073, 1.298, 6.087], [1.447, 2.348, 13.948], [8.683, 8.528, 14.685], [9.399, 5.37, 19.577], [2.871, 8.974, 23.391], [1.401, 8.976, 21.998], [2.666, 0.436, 19.877], [9.371, 8.985, 21.79], [2.873, 1.972, 23.391], [6.471, 7.411, 18.474], [10.253, 10.639, 19.913], [5.292, 7.318, 20.192], [1.725, 10.725, 23.812], [7.199, 10.542, 16.339], [2.872, 5.47, 23.389], [10.789, 3.723, 22.276], [2.507, 1.856, 17.738], [8.126, 5.475, 23.375], [4.17, 7.222, 23.761], [5.535, 7.224, 22.285], [3.843, 2.084, 19.524], [4.169, 10.723, 23.766], [8.448, 4.825, 17.778], [8.16, 5.286, 14.664], [5.205, 2.068, 18.041], [9.372, 1.974, 21.793], [5.286, 3.661, 20.145], [1.404, 5.472, 21.992], [5.533, 10.724, 22.288], [4.177, 5.464, 19.73], [8.043, 7.011, 19.677], [7.625, 1.63, 18.815], [10.622, 7.224, 20.166], [4.118, 8.978, 21.805], [9.154, 2.704, 14.16], [5.658, 5.503, 18.299], [2.922, 7.06, 19.429], [8.033, 3.824, 19.964], [6.647, 8.975, 21.992], [5.536, 3.723, 22.285], [1.404, 3.69, 17.665], [10.557, 3.743, 20.236], [6.649, 1.972, 21.999], [7.174, 3.058, 16.41], [10.79, 7.224, 22.274], [3.758, 9.119, 19.658], [9.422, 7.227, 23.743], [6.979, 10.722, 23.81], [8.124, 8.975, 23.377], [9.375, 5.476, 21.79], [8.795, 9.339, 16.55], [1.725, 3.724, 23.812], [9.42, 10.727, 23.754], [4.121, 1.971, 21.805], [10.525, 2.241, 18.197], [9.267, 8.7, 19.72], [3.979, 4.364, 13.825], [8.127, 1.973, 23.381], [10.787, 10.727, 22.278], [4.169, 3.719, 23.761], [6.268, 0.309, 18.094], [9.288, 2.167, 19.759], [6.649, 5.475, 21.991], [6.98, 3.727, 23.806], [1.728, 7.221, 23.806], [2.907, 3.982, 19.204], [9.42, 3.726, 23.746], [1.336, 7.286, 18.157], [4.121, 5.47, 21.805], [6.742, 3.596, 18.378], [1.403, 1.975, 21.996], [6.981, 7.226, 23.805], [5.221, 0.234, 20.051], [5.114, 8.987, 18.13], [10.357, 10.5, 16.75], [7.095, 7.087, 12.946], [8.469, 8.515, 12.728], [3.16, 2.73, 14.818], [4.403, 1.354, 14.917], [5.215, 6.63, 15.556], [3.407, 5.959, 15.3], [2.772, 6.513, 13.486], [7.715, 9.366, 18.622], [6.678, 1.55, 14.389], [7.062, 6.882, 14.942], [8.879, 3.94, 15.924], [0.562, 5.416, 18.35], [10.006, 8.209, 17.893], [1.151, 0.439, 18.228], [2.957, 4.156, 16.228], [5.085, 0.98, 11.565], [2.13, 9.18, 18.295], [7.506, 7.55, 16.739], [8.045, 4.778, 12.272], [2.217, 6.879, 16.493]]}, "run_times": ["melt and quench of 2 cells with the learned potential PET-MAD, 64 runs (166 atoms): 2,169 to 5,450 s each on 4 vCPUs (AMD EPYC, Intel Xeon).", "r²SCAN relaxation, 127 runs (166 atoms): 110 to 1,096 s each on 16 vCPUs (AMD EPYC, Intel Xeon).", "HSE06 single point, 4 runs (166 atoms): 696 to 1,161 s each on 16 vCPUs (Intel Xeon)."]}